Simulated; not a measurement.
{"formula": "InAsSe3", "space_group": "Cmc2_1", "property": "point defect", "of": {"defect": "Ce on In's site"}, "method": {"name": "HSE06 supercell at one k-point, with the atoms held where r²SCAN+rVV10 left them after a search in PBEsol, and corrected for its size", "program": "VASP 6.6.1, with our DFT code for the band gap and the permittivities, and pydefect 0.10.1 for the correction", "known_error": "Levels of a 4f shell weren't checked against measurement, but in r²SCAN Eu's lay 1.1 and 2.9 eV nearer the valence band, in two crystals, than an empirical model of spectra puts them."}, "notes": ["Charges from +1 to −1 were calculated, in a supercell of 50 atoms whose images lie 10.1 Å apart. There, at one mean-value k-point, away from Γ, VASP relaxed eleven defect structures with PBEsol, and then, with r²SCAN+rVV10, the best at each charge that the defect held. A relaxation stops, often at its first step in the second functional, once it is predicted to gain under 4 meV more in the first or 8 meV in the second, and that gain is counted. One that runs out of steps may have up to 50 meV left. The size correction (after Kumagai and Oba) uses a static permittivity of 11 to 65 by axis.", "VASP then ran HSE06 on four of the defect's structures and on the perfect cell, with the atoms held. Those are the states that were stable in r²SCAN or might become so, with any other spin that lay lowest in PBEsol but that neither of the two could hold, and the hybrid hasn't tested any other charge. The valence-band top is the perfect cell's highest level, moved by r²SCAN's step from its k-point to the true top, and the gap of 1.2 eV is HSE06's by our DFT code.", "Only the nearest neighbours are listed, so longer bonds may be left out."], "caution": "The crystal's structure or ground state is in some doubt; see the notes after the results.", "values": {"host_band_gap_eV": 1.22, "stable_charges": [0], "further_charges_may_be_stable": true, "transition_levels": []}, "structure": {"cell": {"a": 3.855, "b": 19.414, "c": 6.598}, "sites": [["In", "4a", 0, 0.162, 0], ["As", "4a", 0, 0.3522, 0.0001], ["Se", "4a", 0, 0.0791, 0.3424], ["Se", "4a", 0, 0.2502, 0.6535], ["Se", "4a", 0, 0.4164, 0.3236]], "relaxed_in": "r²SCAN+rVV10", "starting_structure": "a calculated one from the Alexandria database"}, "ground_state": {"method": "r²SCAN+rVV10", "program": "our DFT code", "energy_above_hull_meV_per_atom": 4, "magnetic_order": "none"}, "notes_on_the_results": {"notes": ["The defect is neutral at every Fermi level, with no level found in the gap. No positive state was found to be stable in the gap (though the crossing (+1/0) lies only 0.18 eV inside the valence band). No negative state was found to be stable in the gap (but no starting structure put a second electron into the first one's distortion).", "Counting from the valence-band top, the study from r²SCAN+rVV10's energies, in the same gap, has (+1/0) at 0.41 eV. That study's energy at a charge of 0 isn't plain r²SCAN's, whose self-interaction tends to spread a carrier. The trapped electron's energy is taken from its orbital, as calculated in the same structure without that carrier.", "At a charge of 0, with one unpaired electron and 98% of the atoms' spin on one Ce, it has 6 Se at 2.86 to 3.02 Å, where In had 6 Se at 2.72 to 2.86 Å.", "With self-interaction taken out, the study in r²SCAN traps an electron 0.81 eV from the conduction-band bottom, at a charge of 0. Methods can differ by half an eV or more on such a carrier, even on one structure.", "Where Ce has a partly filled d or f shell, its levels are less sure, since its structures and spins come from semilocal functionals, and a hybrid too can misplace such a shell. Spin–orbit coupling is left out, though it is strong in the f shell of Ce. At a charge of −1 the extra electrons spread widely from each of the search's usual starting structures that settled in PBEsol, whose conduction band lies too low. So four distorted starting structures were relaxed again at a k-point where that band lies 0.25 eV higher. None gave a settled structure with those electrons localised in the gap. A DX centre isn't ruled out.", "The remaining notes are on the crystal's structure and ground state.", "The crystal's relaxation moved far from the starting structure.", "At its size, the gap in r²SCAN+rVV10 is typically 20 to 40% too narrow, by our tests, and can be under half the real one."]}, "run_times": {"this_property": ["Our DFT code, r²SCAN single point, 2 runs (10 atoms): 11 s (36 k-points) and 25 s (144 k-points) on 4 vCPUs (AMD EPYC).", "Our DFT code, r²SCAN single point with band energies, 3 runs (10 atoms, 36 k-points): from 12 s (bands at 35 k-points) to 18 s (bands at 66 k-points) on 4 vCPUs (AMD EPYC), summing to 42 s.", "Our DFT code, HSE06 single point with band energies (10 atoms, 80 k-points, bands at 6 k-points): 5.1 min on 16 vCPUs (Intel Xeon).", "Our DFT code, r²SCAN single point with band energies (10 atoms, 135 k-points, bands at 4 k-points): 14 s on 4 vCPUs (Intel Xeon).", "Our DFT code, r²SCAN DFPT Γ-point phonons, permittivity and Born charges with their ground state (10 atoms, 135 k-points, 600-point k-mesh for the density and further k-points of its own for the field's response): 2.2 min on 16 vCPUs (Intel Xeon).", "pydefect, finite-size charge corrections, 19 runs: 2 to 4 s each on 4 vCPUs, summing to 53 s.", "Its runs, timed or not, include those on the perfect crystal, and the semilocal search for the defect's structures."]}}